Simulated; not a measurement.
{"formula": "Cu3Ag", "space_group": "Pm-3m", "property": "dilute substitutional solute", "of": {"solute": "Mn"}, "method": {"name": "r²SCAN supercell, relaxed in a fixed cell and corrected for its strain", "program": "dft", "known_error": "In pure non-magnetic metals, plain r²SCAN missed 22 measured heats of solution by 0.13 eV on average and up to 0.5, 32 changes of volume by 0.6 Å³ and up to 3.8, with transition metals' the worst, and 18 bindings with a vacancy by 0.07 eV and up to 0.2, and all three heats at saturation were 0.3 to 0.7 eV too high; no compound was checked."}, "notes": ["One atom of Mn took the place of one of Ag or Cu in a supercell of 64 atoms that repeats every 10.5 Å, and the atoms were relaxed in the fixed cell. Each of two unlike sites was calculated.", "No site between the atoms was calculated. Each relaxation kept its starting symmetry, so a lower form with less would have been missed. Zero-point motion and the entropy of vibrations are left out."], "caution": "The crystal's structure or ground state is in some doubt; see the notes after the results.", "values": {"replaces": "Ag", "heat_of_solution_from_its_element_eV": -0.35, "chemical_potential_of_the_replaced_atom_for_that_heat_from_its_element_eV": 0.0, "heat_of_solution_at_saturation_eV": -0.17, "change_of_volume_Å3_per_solute_atom": -2.2, "solute_moment_μB": 4.0}, "structure": {"cell": {"a": 3.727}, "sites": [["Cu", "3c", 0, 0.5, 0.5], ["Ag", "1a", 0, 0, 0]], "relaxed_in": "r²SCAN", "starting_structure": "an ordered model of a disordered alloy, made by putting other elements into a structure from the Materials Project or the Crystallography Open Database and relaxing it with the learned potential PET-OMat"}, "ground_state": {"method": "r²SCAN", "program": "dft", "energy_above_hull_meV_per_atom": 101, "magnetic_order": "none"}, "notes_on_the_results": {"notes": ["Its heat of solution on Ag is −0.35 eV, counted from antiferromagnetic δ-Mn (space group Im-3m, lower in r²SCAN than its usual form), so dissolving it gives off heat. That is for the growth of the host that favours the solute most, with a chemical potential, counted from the element at 0 K, of 0.00 eV for Ag, in equilibrium with elemental Cu. It would be 0.02 eV on Cu, in the growth that favours each. At saturation the heat on Ag is −0.17 eV, with chemical potentials, counted from the elements at 0 K, of −0.18 eV for Mn and 0.00 eV for Ag, in equilibrium with elemental Ag and solid MnCu₄ (structure by analogy). That heat depends on how stable solid MnCu₄ really is, for which only a predicted structure was used. With little or no cost even then, it may dissolve far beyond the dilute limit, or form a compound that isn't listed. The host lies 101 meV per atom above its competing phases, which set the chemical potentials. Its own atoms' are on average that much higher, and one element's may be several times that, which would shift the heats.", "Relaxing moves the nearest atoms: 12 Cu by 0.03 Å inwards on average. By the cell's stress and the host's bulk modulus, each atom of Mn would shrink the crystal by 2.2 Å³, or 17% of a mean atom's volume. The Mn has a moment of 3.95 μB. A real solute's may fluctuate or be screened, which this calculation can't show, and its size and heat depend on it. The cell has a net moment of 4.42 μB, along the solute's.", "The remaining notes are on the crystal's structure and ground state.", "Another structure of this formula, one from OQMD in space group P4/nmm, lies 43 meV per atom below the crystal."]}, "run_times": {"this_property": ["Choice of a supercell: 3 s on 16 vCPUs (AMD EPYC).", "r²SCAN single point, 3 runs (4 atoms, 3,456 k-points): 8 to 23 s each on 4 vCPUs (AMD EPYC), summing to 40 s.", "r²SCAN single point, 4 runs (64 atoms, spin-polarised): from 38 s (3×3×3 k-mesh) to 4.3 min (6×6×6 k-mesh) on 16 vCPUs (AMD EPYC), summing to 8.2 min.", "r²SCAN relaxation in a fixed cell, 6 runs (64 atoms, 3×3×3 k-mesh): from 19 s (2 steps) to 72 s (spin-polarised, 4 steps) on 16 vCPUs (AMD EPYC), summing to 4.6 min.", "Together these used 3.5 vCPU-hours.", "Its runs, timed or not, include those on the perfect crystal, but not any shared ones behind its elements' energies and its competing phases."]}}